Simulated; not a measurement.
{"formula": "Tl3YNp2Te6", "space_group": "C2/m", "property": "refractive index and optical absorption", "method": {"name": "r²SCAN+rVV10 by independent particles, moved to HSE06's gap, without excitons, local fields, phonons or spin–orbit coupling", "program": "dft", "known_error": "We have no test on magnets, and in our tests on 54 other crystals with direct gaps over 1.2 eV, it missed the refractive index measured below the gap by 3% on average."}, "notes": ["Spin–orbit coupling, which is left out, splits a partly filled f shell, and may change the gap and this spectrum markedly.", "The onsets share the error of HSE06's gap. We have no test on such magnets, and in our tests on four magnetic dioxides of actinides HSE06 missed the measured gap by 0.3 eV on average.", "Coordinates of k are in the reciprocal axes of the conventional cell.", "The remaining notes are on the crystal's structure and ground state.", "A partly filled 5f shell has several states in r²SCAN, and a calculation can end in one that is up to 0.1 eV per atom above the lowest, with another gap and another ranking of the magnetic orders.", "The ground state's moments on neptunium are the spins alone, without the orbital moments that spin–orbit coupling brings. The real moments on neptunium, and their order, may be quite different, or they may vanish.", "With moments on an open 5f shell, the gap in r²SCAN+rVV10 was typically one to two thirds of HSE06's in our tests, both without spin–orbit coupling, which may narrow them.", "r²SCAN+rVV10 can choose the wrong magnetic order, or give one to a crystal that really has none."], "caution": "The crystal's structure or ground state is in some doubt; see the notes after the results.", "values": {"refractive_index_at_long_wavelengths": 2.92, "electronic_permittivity": 8.55, "refractive_index_at_589_nm": 3.73, "refractive_index_at_589_nm_by_polarisation": {"perpendicular to the ab plane": 3.26, "along b": 3.54, "along a": 4.39}, "birefringence_at_long_wavelengths": 0.109, "birefringence_at_589_nm": 1.127, "abbe_number": null, "onset_of_direct_absorption_at_1_per_μm_eV": 2.04, "onset_above_band_gap_eV": 1.06, "onset_of_direct_absorption_at_10_per_μm_eV": 2.15, "direct_absorption_at_589_nm_per_μm": 7.4, "efficiency_of_an_ideal_solar_cell_0.5_μm_thick_by_direct_absorption_percent": 8.6}, "structure": {"cell": {"a": 7.787, "b": 13.427, "c": 8.482, "beta": 107.59}, "sites": [["Tl", "2a", 0, 0, 0], ["Tl", "4g", 0, 0.3317, 0], ["Y", "2d", 0, 0.5, 0.5], ["Np", "4h", 0, 0.1668, 0.5], ["Te", "4i", 0.2467, 0, 0.7205], ["Te", "8j", 0.2367, 0.3362, 0.7187]], "relaxed_in": "r²SCAN+rVV10", "starting_structure": "a calculated one from the Alexandria database"}, "ground_state": {"method": "r²SCAN+rVV10", "program": "dft", "energy_above_hull_meV_per_atom": 0, "magnetic_order": "ferromagnetic", "kind_of_order_is_decided_in_this_method": false}, "notes_on_the_results": {"notes": ["Every transition is moved up by 0.74 eV, which makes the least direct gap 1.71 eV, as in HSE06. The band gap in HSE06 is 0.99 eV, and without phonons nothing is absorbed between the two.", "The transition across r²SCAN+rVV10's least direct gap, at the zone-boundary point k = (0, 0, 0.5), is forbidden or nearly so: its Kane energy 2|p|²/m is under 0.01 eV. The first transition at that point whose mean Kane energy is 1 eV or more lies 1.08 eV higher.", "Direct absorption that is under 1 per μm, but can still matter in a thick piece, begins at the least direct gap of 1.71 eV.", "The polarisations' onsets lie close together: their spread, from where one reaches 1 per μm to where all do, is 0.07 eV.", "Up to 9 eV, the mean ε₂, smoothed by 0.1 eV, has peaks of 3.7 at 2.3 eV, 17 at 5.1 eV and 3.2 at 8.5 eV.", "Light of 589 nm lies above the direct gap, so the index there is the real part of a complex one, which we haven't tested and which can change fast with the wavelength. The mean index doesn't rise from 656 nm to 486, where it is 3.34 and 3.24, so it has no Abbe number.", "The mean indices, the absorption, its onsets and the efficiency are from n and k averaged over the three principal polarisations, whose permittivities are the eigenvalues of the complex tensor. The electronic permittivity is the mean of those eigenvalues in the static limit, and so needn't be the mean index squared. At 589 nm the three polarisations have indices of 3.26, 3.54 and 4.39, and coefficients 4πk/λ of 1.1, 4.0 and 17 per μm. Where the polarisations differ much, a real film or powder can be far from their mean, depending on its grains' size and orientation.", "Sunlight (AM1.5G) offers 49.0 mA/cm² above the band gap of 0.99 eV, of which a film 500 nm thick on a mirror, with no reflection at its front, absorbs 14.1 by direct transitions. With only the radiative loss of a perfect absorber with that gap, a film's efficiency would be 8.6%. With so indirect a gap a real film also absorbs with a phonon's help, as silicon does, and could be far more efficient.", "In a magnet one shift for all transitions is crude, and those within an ion's own shell, which colour many such crystals, are missing. With Tl and Np, spin–orbit coupling could lower the edge by anything from almost nothing to about 1.2 eV, and no value from this spectrum is corrected for that. If p, d or f levels of Tl, Np and Te form a band edge, spin–orbit coupling mixes them, which can brighten a weak or forbidden transition, though not one that parity forbids. r²SCAN+rVV10 misplaces the f levels of Np, so the transitions from or to them are unreliable.", "The remaining notes are on the crystal's structure and ground state.", "The magnetic order is undecided, since the lowest states are too close to rank with confidence.", "The magnetic order is in doubt, since the runs that ranked the orders may have filled the orbitals differently.", "Two rougher runs on one structure, from the same starting spins, ended 34 meV per atom apart, probably in different states of the electrons, so the differences between the crystal's magnetic orders are in doubt."]}, "run_times": {"this_property": ["HSE06 single point with band energies, with its SCF unconverged, 2 runs (12 atoms, 3×3×3 k-mesh, bands at 6 k-points, spin-polarised): 2.0 to 3.1 min each on 16 vCPUs (Intel Xeon).", "PBEsol+U single point, with its SCF unconverged (12 atoms, 8 k-points, spin-polarised): 90 s on 4 vCPUs (Intel Xeon).", "PBEsol+U single point, 2 runs (12 atoms, 8 k-points, spin-polarised): 20 s to 5.9 min each on 4 vCPUs (Intel Xeon).", "PBEsol+U search for the lowest filling of the orbitals (12 atoms, 8 k-points, spin-polarised, light settings): 3.4 min on 4 vCPUs (Intel Xeon).", "HSE06 single point with band energies (12 atoms, 3×3×3 k-mesh, bands at 6 k-points, spin-polarised): 7.1 min on 32 vCPUs (Intel Xeon).", "r²SCAN+rVV10 single point with independent-particle optics, 2 runs (12 atoms, 100 k-points, spin-polarised): 4.3 min (1 k-point for the optics, 50 empty bands) and 20 min (102 empty bands, k·p interpolation between the k-points) on 16 vCPUs (Intel Xeon).", "Together these used 12 vCPU-hours."]}}